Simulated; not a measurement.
{"formula": "Sc2Pt3Zn2", "space_group": "C2/m", "property": "Bader charges", "method": {"name": "r²SCAN, with Bader's analysis of the density", "program": "our DFT code", "known_error": "In our tests on over 100 crystals, our DFT code's and VASP's mean charges of an element differed by 0.01 e in the median, and by about 0.3 e at most, in perchlorates, where our DFT code's match a calculation with all the electrons."}, "notes": ["Sites are numbered by element in the order of the structure's list, and are given only where an element's atoms differ by 0.05 e or more.", "A Bader charge is not an oxidation state: in a salt it's usually smaller, and in an alloy it also counts how the atoms share the space.", "Our own script averages the atoms' charges, and gives any maximum of the density on a bond between two like atoms of a non-metal or metalloid to those atoms.", "Electrons between the atoms, as in an electride, count as an atom's unless the density has a maximum there.", "The values leave out spin–orbit coupling."], "structure": {"cell": {"a": 7.834, "b": 4.621, "c": 7.481, "beta": 119.64}, "sites": [["Sc", "4i", 0.4161, 0, 0.1653], ["Pt", "2a", 0, 0, 0], ["Pt", "4i", 0.2008, 0, 0.74], ["Zn", "4i", 0.19, 0, 0.3951]], "relaxed_in": "r²SCAN", "starting_structure": "a calculated one from the Alexandria database"}, "values": {"mean_charges_e": {"Sc": 1.68, "Pt": -1.3, "Zn": 0.27}, "charges_of_unlike_sites_e": {"Pt1": -1.2, "Pt2": -1.36}, "mean_basin_volumes_Å3": {"Sc": 10.1, "Pt": 23.2, "Zn": 14.0}}, "ground_state": {"method": "r²SCAN", "program": "our DFT code", "energy_above_hull_meV_per_atom": 49, "magnetic_order": "none"}, "run_times": {"this_property": ["Our DFT code, r²SCAN single point with Bader charges (7 atoms, 768 k-points): 14 s on 16 vCPUs (AMD EPYC)."]}}